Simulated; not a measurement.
{"formula": "Be3Mn4Ge3O12S", "space_group": "P-43n", "property": "effective masses", "method": {"name": "r²SCAN+U without spin–orbit coupling or phonons, as the bare bands' conductivity masses, averaged over each edge's carriers at 300 K", "program": "The DFT code and BoltzTraP2 26.3.1"}, "notes": ["The distance to the next band is the least at one k-point, among the states within 0.1 eV of the edge.", "The masses are averaged over magnetic domains.", "The moments are held in their order, which a real crystal may have lost at 300 K. Another order, even of nearly the same energy, can halve or double a heavy mass.", "These masses can depend strongly on the U, and with the same U two codes differed by a quarter in one of our tests. Real carriers in such a crystal may hop as small polarons, which are left out.", "The remaining notes are on the crystal's structure and ground state.", "In our tests on oxides, the gap in r²SCAN with a U missed measured ones by 0.5 eV on average, and was about as often too wide as too narrow.", "r²SCAN+U can choose the wrong magnetic order, or give one to a crystal that really has none."], "caution": "Some of these results are doubtful; see the notes after them.", "structure": {"cell": {"a": 8.458}, "sites": [["Be", "6c", 0.25, 0.5, 0], ["Mn", "8e", 0.1676, 0.1676, 0.1676], ["Ge", "6d", 0.25, 0, 0.5], ["O", "24i", 0.0916, 0.3545, 0.6346], ["S", "2a", 0, 0, 0]], "relaxed_in": "r²SCAN+U (U = 1.7 eV on Mn)", "starting_structure": "a calculated one from the Materials Project"}, "values": {"electron_mass_mₑ": 0.43, "electron_density_of_states_mass_mₑ": 0.42, "effective_density_of_conduction_states_at_300_K_per_cm3": 6.9e+18, "conduction_bottom_at": "Γ", "distance_to_the_next_conduction_band_of_its_spin_eV": 1.59, "hole_mass_mₑ": 10, "hole_density_of_states_mass_mₑ": 14, "effective_density_of_valence_states_at_300_K_per_cm3": 1.3e+21, "valence_top_at": "R", "distance_to_the_next_valence_band_of_its_spin_eV": 0.0}, "ground_state": {"method": "r²SCAN+U", "program": "dft", "energy_above_hull_meV_per_atom": 0, "magnetic_order": "antiferromagnetic"}, "notes_on_the_results": {"notes": ["Two bands of one spin meet at the valence top, to within 5 meV."], "on_the_method": {"known_error": "We have no test on magnets or on bands as narrow as its holes', whose masses depend strongly on the functional and the U, and whose real carriers often hop as small polarons."}}, "run_times": {"this_property": ["r²SCAN+U single point with band energies, 7 runs (46 atoms, 5×5×5 k-mesh, spin-polarised): from 56 s (bands at 21 k-points) to 4.5 min (bands at 160 k-points) on 16 vCPUs (AMD EPYC), summing to 25 min.", "BoltzTraP2, band interpolation and Boltzmann transport (46 atoms, 16 bands, 280 irreducible k-points): 5 s on 4 vCPUs (AMD EPYC).", "Together these used 6.7 vCPU-hours."]}}